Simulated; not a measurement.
{"formula": "Zr3Cr8Al", "space_group": "P1", "property": "relaxed structure and formation energy", "method": {"name": "r²SCAN", "program": "dft", "known_error": "On magnetic metals in our tests, it missed measured formation enthalpies by 0.08 eV per atom and volumes by 2% on average. Its competing phases and elements may have used any of our builds. Put on one zero, their energies agreed within 0.13 meV per atom in nine of ten, but about one magnetic run in fifty ended in another state."}, "notes": ["A learned potential took the relaxation's first steps, and DFT finished it. No distortion of lower symmetry was looked for, except any that an order of spins or orbitals brings, so the crystal may be unstable against one.", "The hull is built from a list of measured and predicted phases of these elements, in the same method. Most of those were relaxed by a learned potential and then loosely by DFT, which in a few left the potential's cell as it was.", "In our tests the cohesive energies of 22 transition metals missed by 0.4 eV per atom on average, and a compound carries its elements' errors in proportion.", "The states at the Fermi level are averaged over about 0.1 eV.", "A label such as Zr1 counts that element's sites, in the structure's order.", "The formation energy is relative to ω-Zr (lower in r²SCAN than its usual form), antiferromagnetic bcc Cr and fcc Al.", "r²SCAN puts the magnetic metals Cr, Fe and Co too low in energy beside many of their compounds, so one that has been made can seem unstable, most of all where that element is among its competing phases. In our tests, the formation energies of CoSb, Co₂P, Zr₂Co, HfCo₂, FeGe, FeSi and Cr₃Si lay about 0.1 to 0.2 eV per atom above measured ones, but those of Pt's alloys with Cr or Fe (CrPt₃, FePt, FePt₃ and Fe₃Pt) lay about as far below.", "r²SCAN can give a metal moments that are too large, or that the real one lacks, and can choose the wrong order.", "r²SCAN's large moments on Cr made several metals' volumes over 5% too large in our tests."], "caution": "Some of these results are doubtful; see the notes after them.", "structure": {"cell": {"a": 5.192, "b": 5.242, "c": 8.29, "alpha": 90.41, "beta": 90.01, "gamma": 119.52}, "sites": [["Zr", "1a", 0, 0, 0], ["Zr", "1a", 0.0063, 0.0075, 0.6221], ["Zr", "1a", 0.6757, 0.3316, 0.4868], ["Cr", "1a", 0.1611, 0.8401, 0.2996], ["Cr", "1a", 0.1798, 0.3213, 0.3075], ["Cr", "1a", 0.3311, 0.6646, 0.55], ["Cr", "1a", 0.3325, 0.6495, 0.0681], ["Cr", "1a", 0.5114, 0.0162, 0.8122], ["Cr", "1a", 0.527, 0.5291, 0.8114], ["Cr", "1a", 0.6819, 0.8195, 0.3085], ["Cr", "1a", 0.9926, 0.5059, 0.8134], ["Al", "1a", 0.6718, 0.3412, 0.118]], "relaxed_in": "r²SCAN", "before_relaxation": {"source": "a guess, made by putting other elements into another crystal's structure, and relaxing or resizing it with learned potentials", "space_group": "P3m1", "cell": {"a": 4.982, "c": 8.114}, "sites": [["Zr", "1a", 0, 0, 0], ["Zr", "1a", 0, 0, 0.3818], ["Zr", "1b", "1/3", "2/3", 0.5119], ["Cr", "1c", "2/3", "1/3", 0.444], ["Cr", "1c", "2/3", "1/3", 0.9462], ["Cr", "3d", 0.4964, 0.5036, 0.1872], ["Cr", "3d", 0.834, 0.166, 0.7016], ["Al", "1b", "1/3", "2/3", 0.8821]]}}, "values": {"formation_energy_eV_per_atom": 0.119, "energy_above_hull_meV_per_atom": 222, "cohesive_energy_eV_per_atom": 3.93, "band_gap_eV": 0.0, "states_at_fermi_level_per_eV_per_atom": 0.71, "unenhanced_sommerfeld_coefficient_mJ_per_K2_per_mol_of_atoms": 1.67, "density_g_per_cm3": 6.06, "volume_Å3_per_atom": 16.36, "magnetic_order": "antiferromagnetic", "kind_of_order_is_decided_in_this_method": true, "net_moment_μB_per_formula_unit": 0.0, "dimensions_of_bonding": 3, "is_polar": true, "nearest_neighbours_Å": {"Cr–Cr": 2.44, "Zr–Cr": 2.88, "Cr–Al": 2.92}, "neighbours": {"Zr1": "12 Cr at 2.88 to 3.20 Å, 1 Zr at 3.13 Å and 3 Al (2 at 3.17 and 1 at 3.19 Å)", "Zr2": "12 Cr at 2.98 to 3.15 Å and 4 Zr at 3.13 to 3.27 Å", "Zr3": "12 Cr at 2.95 to 3.11 Å, 1 Al at 3.06 Å and 3 Zr (1 at 3.16, 1 at 3.23 and 1 at 3.27 Å)", "Cr1, Cr2 and Cr7": "6 Cr at 2.44 to 2.77 Å, 4 Zr at 2.88 to 3.07 Å and 2 Al at 2.93 to 3.19 Å [icosahedron]", "Cr3": "6 Cr at 2.54 to 2.69 Å and 6 Zr at 3.01 to 3.11 Å [icosahedron]", "Cr4": "6 Cr at 2.50 to 2.71 Å, 3 Al (1 at 2.95, 1 at 3.02 and 1 at 3.18 Å) and 3 Zr (1 at 3.01, 1 at 3.07 and 1 at 3.13 Å) [icosahedron]", "Cr5": "6 Cr at 2.55 to 2.71 Å, 1 Al at 2.93 Å and 5 Zr at 3.01 to 3.07 Å [icosahedron]", "Cr6 and Cr8": "6 Cr at 2.48 to 2.72 Å, 5 Zr at 2.92 to 3.20 Å and 1 Al at 2.92 to 2.96 Å [icosahedron]", "Al": "12 Cr at 2.92 to 3.19 Å and 4 Zr (1 at 3.06, 2 at 3.17 and 1 at 3.19 Å)"}, "lowest_mixture_of_other_formulas": [{"formula": "Cr", "share_of_atoms": 0.667}, {"formula": "Zr3Al", "space_group": "Pm-3m", "share_of_atoms": 0.333, "formation_energy_eV_per_atom": -0.309, "structure_is_from": "the Materials Project"}], "energy_above_that_mixture_meV_per_atom": 222}, "notes_on_the_results": {"notes": ["The crystal's relaxation began in space group P3m1 with 12 atoms in the primitive cell, and didn't keep that symmetry.", "No other structure of this formula was found to lie lower.", "A non-collinear magnetic order, of which none was calculated, is likely to be lower."]}, "run_times": {"relaxation_and_ground_state": ["The learned potential PET-OMat, first guess at the structure, which DFT may not use (12 atoms): 11 s on 4 vCPUs (AMD EPYC).", "r²SCAN single point (12 atoms, 75 k-points, spin-polarised): 3.7 min on 4 vCPUs (AMD EPYC).", "r²SCAN single point, 5 runs (12 atoms, 288 k-points, spin-polarised, light settings): 1.9 to 4.1 min each on 16 vCPUs (AMD EPYC), summing to 17 min.", "r²SCAN relaxation, 6 runs (spin-polarised): from 18 s (12 atoms, 180 k-points, 2 steps) to 4.7 min (24 atoms, 120 k-points, 13 steps) on 16 vCPUs, summing to 9.1 min.", "r²SCAN single point, 13 runs (12 atoms, 288 k-points, light settings): from 22 s to 2.0 min (spin-polarised) on 4 vCPUs, summing to 16 min.", "r²SCAN single point, 54 runs (spin-polarised): from 9 s (12 atoms, 288 k-points, light settings) to 2.6 min (24 atoms, 144 k-points, light settings) on 16 vCPUs, summing to 38 min.", "r²SCAN single point with band energies (24 atoms, 300 k-points, bands at 260 k-points, spin-polarised): 5.9 min on 16 vCPUs (Intel Xeon).", "Together these used 20 vCPU-hours."]}}